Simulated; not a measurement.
{"property": "binding energies and charge levels of a defect pair", "host": "monoclinic HfO₂", "formula": "HfO2", "space_group": "P2_1/c", "defect": "La on a site of Hf next to Sr on a site of Hf", "symbol": "La_Hf–Sr_Hf", "method": "The defects' values and the gaps are calculated by DFT, and not measured. The main ones are the hybrid HSE06's, with PBE0's and r²SCAN's beside them where those were obtained. The program is the DFT code, a plane-wave PAW code, at 420 eV, with one mean-value k-point in each supercell. In every functional the cell is held at r²SCAN's lattice, and the host's sites and the distances between them are r²SCAN's. At each charge r²SCAN relaxed many starts in the small cell (sites, bonds made or broken, spins and random moves), and the best of those in the main cell. HSE06 then relaxed the best few at the charges that might be stable, with further starts where a carrier might settle on one atom. PBE0, whose gap is wider, relaxed HSE06's lowest states again. Charged cells have Kumagai and Oba's correction (Phys. Rev. B 89, 195205), by our own code, with the static permittivity. Band edges are the perfect crystal's in the same functional, a hybrid's from a coarse mesh plus r²SCAN's change to a fine one, and they aren't shifted to the measured gap. As a check of the size, r²SCAN's lowest structures were relaxed again in the large cell. There is no spin–orbit coupling, dispersion term or vibrational energy. Each run's spin is collinear and fixed. Open shells with no net spin were tried only on dangling bonds in a covalent crystal, or where some moments had turned over by themselves. Holes on separate anions were mostly tried only with parallel spins, so their net spin is undecided.", "known_error": "Against 60 measured levels of pairs, most of them in Si and none a deep one in an oxide, this method's HSE06 missed by 0.09 eV on average and by at most 0.42, so close levels or spins may be in the wrong order, and 14 of the 60 came out metastable or at or beyond a band's edge. Against 18 measured binding energies HSE06 missed by 0.21 eV on average and by at most 0.74, nearly always binding too strongly. Other functionals' values weren't checked against measurements. Levels in wide-gap oxides and nitrides are probably less sure, since they move with the share of exact exchange. The large cell moved about 95% of r²SCAN's levels and bindings by 0.09 eV or less, though it tends to move a layered host's further. Searching 61 defects again, with three times the random moves, found a lower state in HSE06 for 5 of them, by 0.2 to 0.5 eV, and at 7 of 183 stable charges.", "definitions": "The two parts are nearest neighbours of their kinds of site, and an interstitial lies beside its partner or on an atom beside it. A binding energy is the separate parts' energy less the pair's, so it's positive where they attract. At a fixed charge the parts share it in the cheapest way that their counted states allow, which may leave a hole (h⁺) or an electron (e⁻) to the crystal. At a given Fermi level each has its own stable charge, and electrons come and go at that level. A neutral defect is the lowest of its neutral state and its charged ones with their carriers given to the crystal, at the band's edge or self-trapped. Each charge has the lowest sites, shape and spin that were found for it, so a level may join states on unlike sites. Levels are thermodynamic. Stable charges, structures and unlabelled values are HSE06's. A level at or just beyond an edge is of a localised state, and may lie inside the real gap, above all where HSE06's is too narrow. Another functional's values are for the same charges, from its own valence band, and may lie outside its own gap. They're left out where no such state was obtained in it, or its lowest isn't counted. A state isn't counted if a carrier has over 30% of its weight spread on the far half of the atoms, so shallow, hydrogen-like levels are missing, and such a donor or acceptor shows as charged across the gap. Nor is one in which the host breaks down at an extreme charge, by joining its anions with more holes than the parts bring or by further atoms leaving their sites, though most that have a milder charge's shape do count, as do most pairs with v_O at +2. Such states weren't searched in full. A state's energy is its cell's less the perfect cell's, with its electrons exchanged at the valence band's top and no reservoir for its atoms. Its nearest atoms are in Å from its middle. An atom's moment is the spin in its share of the cell, which can be a neighbour's dangling bond's. A small v is a vacancy.", "notes_with_values_in_HSE06_unless_they_name_another_method": ["Some of these results are doubtful; see the notes after them."], "band_gap_eV": {"HSE06": 5.69, "PBE0": 6.45, "r2SCAN": 4.59}, "binding_energies": {"at_fixed_charge": [{"reaction": "La_Hf(0) + Sr_Hf(0) → La_Hf–Sr_Hf(0)", "binding_eV": {"HSE06": 0.72, "PBE0": 0.72, "r2SCAN": 0.7, "r2SCAN_in_the_large_cell": 0.74}}, {"reaction": "La_Hf(-1) + Sr_Hf(0) → La_Hf–Sr_Hf(-1)", "binding_eV": {"HSE06": 0.55, "PBE0": 0.56, "r2SCAN": 0.59, "r2SCAN_in_the_large_cell": 0.66}}, {"reaction": "La_Hf(-1) + Sr_Hf(-2) → La_Hf–Sr_Hf(-3)", "binding_eV": {"HSE06": -0.25, "PBE0": -0.25, "r2SCAN": -0.24, "r2SCAN_in_the_large_cell": -0.23}}], "by_fermi_level_in_HSE06": [{"fermi_level": "the host's own trapped hole's", "reaction": "La_Hf(+2) + Sr_Hf(+2) + 4 e⁻ → La_Hf–Sr_Hf(0)", "doubt": "Undecided, since in HSE06 it would move by +0.6 eV with the rearranged states that aren't counted.", "binding_eV": {"HSE06": -0.39}}, {"fermi_level": "mid-gap", "reaction": "La_Hf(-1) + Sr_Hf(-2) → La_Hf–Sr_Hf(-3)", "binding_eV": {"HSE06": -0.25}}, {"fermi_level": "the conduction band's bottom", "reaction": "La_Hf(-1) + Sr_Hf(-2) → La_Hf–Sr_Hf(-3)", "binding_eV": {"HSE06": -0.25}}], "between_neutral_defects_in_HSE06": {"binding_eV": {"HSE06": 0.72}, "with_their_carriers_in_the_crystal": []}, "further_apart_in_r2SCAN": {"charge": -3, "about": "Some pairings beyond nearest neighbours, on the nearest pair's kinds of site, each relaxed once at its spin, with no search. A negative energy means that it's bound more strongly.", "pairings": [{"sites_apart_Å": 4.54, "energy_above_the_nearest_pair_eV": {"r2SCAN": -0.05}}]}}, "stable_charges_in_HSE06": [0, -1, -3], "charge_transition_levels": [{"transition": "(0/-1)", "above_valence_band_eV": {"HSE06": 0.91, "PBE0": 1.28, "r2SCAN": 0.26, "r2SCAN_in_the_large_cell": 0.25}, "below_conduction_band_in_HSE06_eV": 4.78}, {"transition": "(-1/-3)", "above_valence_band_eV": {"HSE06": 1.61, "PBE0": 2.0, "r2SCAN": 0.82, "r2SCAN_in_the_large_cell": 0.86}, "below_conduction_band_in_HSE06_eV": 4.08}], "levels_of_metastable_charges_between": [{"transition": "(-1/-2)", "above_valence_band_eV": {"HSE06": 1.88, "r2SCAN": 0.91}, "below_conduction_band_in_HSE06_eV": 3.81}, {"transition": "(-2/-3)", "above_valence_band_eV": {"HSE06": 1.34, "r2SCAN": 0.73}, "below_conduction_band_in_HSE06_eV": 4.35}], "parts_alone": {"La_Hf": {"stable_charges_in_HSE06": [2, 1, 0, -1], "charge_transition_levels": [{"transition": "(+2/+1)", "above_valence_band_eV": {"HSE06": 0.21, "PBE0": 0.59}, "below_conduction_band_in_HSE06_eV": 5.48}, {"transition": "(+1/0)", "above_valence_band_eV": {"HSE06": 0.35, "PBE0": 0.73}, "below_conduction_band_in_HSE06_eV": 5.34}, {"transition": "(0/-1)", "above_valence_band_eV": {"HSE06": 0.74, "PBE0": 1.12, "r2SCAN": 0.15, "r2SCAN_in_the_large_cell": 0.17}, "below_conduction_band_in_HSE06_eV": 4.95}]}, "Sr_Hf": {"stable_charges_in_HSE06": [2, 1, 0, -2], "charge_transition_levels": [{"transition": "(+2/+1)", "above_valence_band_eV": {"HSE06": 0.38, "PBE0": 0.76, "r2SCAN": -0.19, "r2SCAN_in_the_large_cell": -0.18}, "below_conduction_band_in_HSE06_eV": 5.3}, {"transition": "(+1/0)", "above_valence_band_eV": {"HSE06": 0.59, "PBE0": 0.97, "r2SCAN": -0.08, "r2SCAN_in_the_large_cell": -0.08}, "below_conduction_band_in_HSE06_eV": 5.1}, {"transition": "(0/-2)", "above_valence_band_eV": {"HSE06": 1.21, "PBE0": 1.59, "r2SCAN": 0.41, "r2SCAN_in_the_large_cell": 0.42}, "below_conduction_band_in_HSE06_eV": 4.48}], "levels_of_metastable_charges_between": [{"transition": "(0/-1)", "above_valence_band_eV": {"HSE06": 1.33, "PBE0": 1.72, "r2SCAN": 0.38, "r2SCAN_in_the_large_cell": 0.38}, "below_conduction_band_in_HSE06_eV": 4.36}, {"transition": "(-1/-2)", "above_valence_band_eV": {"HSE06": 1.08, "PBE0": 1.47, "r2SCAN": 0.44, "r2SCAN_in_the_large_cell": 0.46}, "below_conduction_band_in_HSE06_eV": 4.6}]}}, "states": [{"method": "HSE06", "charge": 0, "stable_for_fermi_levels_eV": [0.0, 0.91], "net_spin_μB": 1, "structure": "One O lies between the sites, with 1 O at 1.31 Å, 2 Hf at 2.26 to 2.75 Å and 1 La at 2.77 Å. One Sr lies 0.31 Å from a 7-fold site of Hf, with 8 O at 2.25 to 3.04 Å. One La lies on a 7-fold site of Hf, with 8 O at 2.21 to 2.77 Å. A 3-fold site of O is empty, 1.67 Å from the O, 3.66 Å from the Sr and 1.84 Å from the La. Its largest moments, in μB, are 0.52 on O and 0.39 on O.", "energy_eV": {"HSE06": 21653.812}, "of_which_Kumagai_Oba_correction_eV": 0, "nearest_atoms": ["O 0.27 -0.98 0.98", "Sr -0.31 -1.15 -2.21", "La -0.75 1.53 0.42", "O 0.38 -1.96 0.12", "O 1.21 0.35 -1.03", "O 0.28 3.38 -0.23", "O -1.84 0.16 -0.97", "O 0.73 -3.06 -2.79", "Hf 2.33 -0.91 0.07", "O -1.32 0.30 -3.66", "O 2.95 0.20 1.70", "O -0.07 2.32 2.56", "Hf 1.62 1.35 2.92", "O -2.09 2.79 -1.19", "O -2.14 0.01 1.78", "O -1.69 -2.44 -3.81", "O -2.52 2.82 1.57", "O 0.38 -0.24 3.38", "O -0.26 -2.95 2.49", "O -2.06 -2.57 -0.95", "Hf -1.37 -1.36 3.16", "O 2.68 -2.38 1.53", "O 2.57 2.78 1.54"], "next_state_found": {"method": "HSE06", "higher_by_eV": {"HSE06": 0.12}, "net_spin_μB": 1, "structure": "One O lies between the sites, with 1 O at 1.44 Å, 1 Hf at 2.08 Å, 1 Sr at 2.56 Å and 1 La at 3.05 Å. One Sr lies 0.30 Å from a 7-fold site of Hf, with 7 O at 2.24 to 2.57 Å. One La lies on a 7-fold site of Hf, with 7 O at 2.22 to 3.05 Å. A 3-fold site of O is empty, 1.44 Å from the O, 1.87 Å from the Sr and 2.21 Å from the La. Of the host's other atoms, these have drawn together: O–Hf from 3.57 to 2.88 Å. Its largest moments, in μB, are 0.62 on O and 0.31 on O."}}, {"method": "HSE06", "charge": -1, "stable_for_fermi_levels_eV": [0.91, 1.61], "net_spin_μB": 0, "structure": "One O lies between the sites, with 1 O at 1.45 Å, 2 Hf at 2.13 to 2.62 Å and 1 La at 2.63 Å. One Sr lies on a 7-fold site of Hf, with 8 O at 2.26 to 3.10 Å. One La lies 0.32 Å from a 7-fold site of Hf, with 8 O at 2.23 to 2.66 Å. A 3-fold site of O is empty, 1.59 Å from the O, 3.66 Å from the Sr and 1.79 Å from the La.", "energy_eV": {"HSE06": 21654.719}, "of_which_Kumagai_Oba_correction_eV": 0.154, "nearest_atoms": ["O 0.27 -0.88 1.05", "Sr -0.34 -1.17 -2.22", "La -0.72 1.46 0.39", "O 0.30 -1.92 0.04", "O 1.18 0.37 -1.11", "Hf 2.18 -0.96 0.09", "O -1.88 0.16 -1.00", "O 0.28 3.35 -0.27", "O 0.71 -3.08 -2.82", "O -1.32 0.29 -3.69", "O 2.93 0.18 1.68", "O -0.07 2.32 2.51", "Hf 1.62 1.34 2.89", "O -2.17 0.01 1.75", "O -1.70 -2.45 -3.85", "O 0.36 -0.19 3.43", "O -2.10 2.78 -1.23", "O -2.53 2.81 1.54", "O -2.13 -2.58 -1.00", "O -0.27 -2.99 2.48", "Hf -1.32 -1.35 3.08", "O 2.57 2.76 1.50", "O 2.69 -2.41 1.52"], "next_state_found": {"method": "HSE06", "higher_by_eV": {"HSE06": 0.13}, "net_spin_μB": 0, "structure": "One O lies between the sites, with 1 O at 1.45 Å, 2 Hf at 2.13 to 2.64 Å and 1 Sr at 2.63 Å. One Sr lies 0.30 Å from a 7-fold site of Hf, with 8 O at 2.26 to 2.80 Å. One La lies on a 7-fold site of Hf, with 8 O at 2.24 to 3.04 Å. A 3-fold site of O is empty, 1.58 Å from the O, 1.79 Å from the Sr and 3.67 Å from the La."}}, {"method": "HSE06", "charge": -2, "stable_for_fermi_levels_eV": null, "net_spin_μB": 1, "structure": "One La lies on a 7-fold site of Hf, with 7 O at 2.24 to 2.46 Å. One Sr lies on a 7-fold site of Hf, with 7 O at 2.26 to 2.55 Å. Those two atoms are 3.85 Å apart. Of the host's other atoms, these have drawn together: O–Hf from 3.57 to 2.85 Å. Its largest moments, in μB, are 0.58 on O and 0.35 on O.", "energy_eV": {"HSE06": 21656.599}, "of_which_Kumagai_Oba_correction_eV": 0.522}, {"method": "HSE06", "charge": -3, "stable_for_fermi_levels_eV": [1.61, 5.69], "net_spin_μB": 0, "structure": "One La lies on a 7-fold site of Hf, with 7 O at 2.23 to 2.44 Å. One Sr lies on a 7-fold site of Hf, with 7 O at 2.28 to 2.46 Å. Those two atoms are 3.44 Å apart.", "energy_eV": {"HSE06": 21657.934}, "of_which_Kumagai_Oba_correction_eV": 1.088, "nearest_atoms": ["La 1.12 -1.29 0.19", "Sr -1.12 1.29 -0.19", "O 3.07 -2.30 0.56", "O 2.26 0.52 -0.55", "O -3.12 0.27 -0.55", "O -2.35 3.09 0.54", "O -0.47 -0.17 1.52", "O 0.28 -2.87 -1.33", "O 0.03 -0.24 -1.67", "O 1.98 -0.48 2.30", "O -1.96 2.07 -2.32", "O -0.16 -2.92 1.48", "O 0.57 2.63 -1.35", "O 0.10 2.53 1.55"], "next_state_found": {"method": "HSE06", "higher_by_eV": {"HSE06": 0.12}, "net_spin_μB": 0, "structure": "One La lies on a 7-fold site of Hf, with 7 O at 2.16 to 2.47 Å. One Sr lies on a 7-fold site of Hf, with 7 O at 2.26 to 2.53 Å. Those two atoms are 3.83 Å apart."}}, {"method": "HSE06", "charge": -4, "stable_for_fermi_levels_eV": null, "net_spin_μB": 1, "structure": "One La lies on a 7-fold site of Hf, with 8 O at 2.24 to 2.64 Å. One Sr lies on a 7-fold site of Hf, with 7 O at 2.26 to 2.55 Å. Those two atoms are 3.78 Å apart. Its largest moments, in μB, are 0.26 on Hf.", "energy_eV": {"HSE06": 21664.059}, "of_which_Kumagai_Oba_correction_eV": 1.62}], "search": {"charges_tried": [-5, -4, -3, -2, -1, 0, 1, 2], "r2SCAN_relaxations_in_the_small_cell": 482, "r2SCAN_relaxations_in_the_main_cell": 69, "HSE06_relaxations": 55}, "host_crystal": {"lattice": "relaxed in r²SCAN", "primitive_cell_Å": ["5.1140 0.0000 -0.0063", "0.0000 5.1815 0.0000", "-0.8642 0.0000 5.2243"], "atoms_Å": ["Hf 0.8923 0.2168 1.5230", "Hf 3.3574 4.9648 3.6950", "Hf 3.7896 2.8075 1.0828", "Hf 0.4602 2.3740 4.1351", "O -0.1845 3.8465 2.7241", "O 4.4343 1.3350 2.4938", "O 4.0022 1.2557 5.1060", "O 0.2476 3.9258 0.1120", "O 1.6318 0.8613 3.4243", "O 2.6180 4.3202 1.7937", "O 2.1859 3.4521 4.4058", "O 2.0639 1.7294 0.8121"], "static_permittivity_in_r2SCAN_xx_yy_zz": [19.8, 18.3, 15.0], "supercells": {"small": {"atoms": 96, "nearest_image_Å": 10.6}, "main": {"atoms": 144, "nearest_image_Å": 12.4, "matrix": [[-1, 2, -1], [1, 2, 1], [2, -1, -1]], "k_point": [0.23, -0.23, -0.208]}, "large": {"atoms": 288, "nearest_image_Å": 15.9}}}, "notes_on_the_results": {"notes_with_values_in_HSE06_unless_they_name_another_method": ["La_Hf–Sr_Hf(0) has more of the host's atoms off their sites than at -3, so its further carriers may be held by the rearranged host as much as by the defect.", "La_Hf–Sr_Hf(-1) has more of the host's atoms off their sites than at -3, so its further carriers may be held by the rearranged host as much as by the defect.", "La_Hf–Sr_Hf(+1) has a state in which atoms of the host have joined or left their sites to take the further holes, which isn't counted. It would lie under the less positive charges for a Fermi level below 1.09 eV.", "La_Hf–Sr_Hf(+2) has a state in which atoms of the host have joined or left their sites to take the further holes, which isn't counted. It would lie under the less positive charges for a Fermi level below 0.40 eV.", "La_Hf(+1) has a state in which atoms of the host have joined or left their sites to take the further holes, which isn't counted. It would lie under the less positive charges for a Fermi level below 0.79 eV. The state that is given lies 0.49 eV above it.", "La_Hf(+2) has a state in which atoms of the host have joined or left their sites to take the further holes, which isn't counted. It would lie under the less positive charges for a Fermi level below 0.55 eV. The state that is given lies 0.54 eV above it.", "Sr_Hf(+2) has more bonds between the host's anions than at -2, so its further holes may be held by the rearranged host as much as by the defect.", "Sr_Hf(+1) has more bonds between the host's anions than at -2, so its further holes may be held by the rearranged host as much as by the defect.", "Sr_Hf(0) has more of the host's atoms off their sites than at -2, so its further carriers may be held by the rearranged host as much as by the defect.", "In HSE06 the host traps a hole by itself, 0.10 eV from the band's edge, so a further one that a defect holds no more than 0.05 eV deeper isn't counted."]}, "run_times": ["search of many r²SCAN relaxations, four at a time, in the small cell, 11 runs (96 atoms): 2,010 to 5,428 s each on 16 vCPUs (AMD EPYC, Intel Xeon).", "r²SCAN relaxation, in the main cell, 71 runs: 70 to 1,582 s each on 8 vCPUs (AMD EPYC, Intel Xeon).", "HSE06 band edges, in the primitive cell (12 atoms): 17 s on 32 vCPUs (AMD EPYC).", "r²SCAN band edges, in the primitive cell, 2 runs (12 atoms): 8 to 42 s each on 32 vCPUs (AMD EPYC).", "HSE06 relaxation, in the main cell, 56 runs: 7 to 43 s each on one H100.", "HSE06 relaxation, in the main cell, which ended unfinished: 38 s on one H100.", "r²SCAN relaxation, in the large cell: 94 s on 32 vCPUs (AMD EPYC).", "r²SCAN relaxation, in the large cell, 3 runs: 7 to 15 s each on one H100.", "PBE0 relaxation, in the main cell, 4 runs: 6 to 12 s each on one H100.", "PBE0 band edges, in the primitive cell (12 atoms): 15 s on 32 vCPUs (AMD EPYC)."]}